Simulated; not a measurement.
{"formula": "Dy2Ti2O7", "space_group": "Fd-3m", "property": "orbital make-up of the electronic states", "method": {"name": "r²SCAN, with Löwdin's projections of the states", "program": "our DFT code", "known_error": "In our tests on 61 crystals, our DFT code and VASP agreed within 0.05 eV on a centre and 1 point on a share nine times in ten, but another choice of orbitals often changes a share by 10 to 60% of itself, and typically moves a centre by 0.1 eV, or by 0.3 for an early metal's d and 0.7 for a metal's p."}, "notes": ["Our DFT code projects the states on free atoms' orbitals, made orthogonal by Löwdin's method, and our own script averages over energy, so counts and shares are approximate.", "A shell's centre is the mean energy of the middle 80% of its filled states, over all its element's atoms, and its marks are the means around their 10% and 90% points. Its count includes its share of the bonds, so a formally empty shell has one too.", "What a shell has below the lowest energy that is counted, as in the 2s bands of N, O and F, is left out, so its count can be short.", "Energies are from the valence-band top, and states are counted down to −12 eV. A shell may have gaps between its marks, so its centre is a mean and needn't be a level. Weight in a distant band can pull a mark far out, and the centre too.", "The shares of the highest filled and the lowest empty state are means over any states that are degenerate with them. Those within 0.3 eV can differ, since a flatter band nearby can outweigh that state.", "The rest of the states lies in shells that aren't named, such as most elements' outer s, or in no orbital, as between the atoms. Most metals' empty p shells aren't projected on, so their neighbours' counts and shares take in part of that weight.", "The d shell of Dy is wide enough to take in part of the neighbours' states, so its weight in the filled states can be too high.", "The remaining notes are on the crystal's structure and ground state.", "A real form can lie above another if it is made at high pressure or temperature. DFT can also misrank two forms, as r²SCAN puts rutile above anatase, and hcp Co above bcc.", "Dy is calculated as trivalent, with its 4f electrons held in the core, so their moment and levels are left out. Its PAW file is pslibrary's, regenerated with an added f projector that was set by agreement with VASP.", "The gap in r²SCAN is usually too narrow, but the 4f levels that are left out, above all Pr's and Tb's, can really lie inside a wide gap, and make the real one narrower still."], "structure": {"origin_choice": 2, "cell": {"a": 10.085}, "sites": [["Dy", "16c", 0, 0, 0], ["Ti", "16d", 0.5, 0.5, 0.5], ["O", "8a", 0.125, 0.125, 0.125], ["O", "48f", 0.4199, 0.125, 0.125]], "relaxed_in": "r²SCAN", "starting_structure": "a calculated one from the Materials Project"}, "values": {"filled_shells": {"Dy 5d": {"electrons_per_atom": 1.1, "centre_eV": -2.98, "lower_mark_eV": -4.2, "upper_mark_eV": -1.1}, "Ti 3d": {"electrons_per_atom": 1.9, "centre_eV": -3.19, "lower_mark_eV": -4.2, "upper_mark_eV": -1.3}, "O 2p": {"electrons_per_atom": 4.9, "centre_eV": -2.24, "lower_mark_eV": -4.0, "upper_mark_eV": -0.6}}, "shares_within_0.3_eV_of_the_valence_band_top_percent": {"O 2p": 96, "Ti 3d": 1, "Dy 5d": 1, "the rest": 2}, "shares_within_0.3_eV_of_the_conduction_band_bottom_percent": {"Ti 3d": 89, "O 2p": 7, "Dy 5d": 2, "the rest": 2}, "shares_of_the_highest_filled_state_percent": {"O 2p": 97, "Dy 5d": 1, "the rest": 1}, "shares_of_the_lowest_empty_state_percent": {"Ti 3d": 95, "O 2p": 2, "Dy 5d": 2, "the rest": 1}}, "ground_state": {"method": "r²SCAN", "program": "our DFT code", "energy_above_hull_meV_per_atom": 14, "magnetic_order_without_4f_moments": "none"}, "notes_on_the_results": {"notes": ["The remaining notes are on the crystal's structure and ground state.", "The crystal lies 14 meV per atom above another structure of this formula, one from the Materials Project in space group P2_1."]}, "run_times": {"this_property": ["Our DFT code, r²SCAN single point with density of states (22 atoms, 5×5×5 k-mesh, 10×10×10 k-mesh for the density of states): 18 s on 16 vCPUs (AMD EPYC)."]}}